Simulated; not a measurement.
{"material": "amorphous Bi₅₃Pb₃₃Ta₁₄ oxide", "family": "optical oxide films and glasses", "design": {"base": "Bi", "second": "Pb", "second_percent": 33, "third": "Ta", "third_percent": 14, "fourth": null, "fourth_percent": 0}, "nominal_atomic_percent": {"Bi": 21.41, "O": 59.6, "Pb": 13.33, "Ta": 5.66}, "method": "One cell of this glass, which learned potentials quenched from the melt and DFT then relaxed. One cell's values scatter about the glass's. Springs kept the hot anions from pairing. So fast a quench leaves more disorder than a real glass has, and the composition may really crystallise or unmix. VASP then calculated the cells in r²SCAN+rVV10 at one k-point, without spin. A cell counts as relaxed if no force is over 0.15 eV/Å. A learned potential proposes how the ions follow a strain or a field, and directions in which it slides are pinned. That can leave one cell's modulus a fifth too high. The moduli are Voigt's averages, an upper bound. Neighbours are counted within 1.32 times the cation's usual distance to its three nearest anions, and their means are over the cations. The mean bond length averages each kind of bond's median. The formation energy is from the elements' crystals and molecules, whose runs had their own cutoff and k-meshes, with no correction. The electrons' responses are plain r²SCAN's. ε∞ and the Born charges are from our DFT code, by perturbation theory on a 3×3×3 mesh, and the ions' part of κ from its r²SCAN+rVV10 forces at one k-point. For the charges and the ions' part, our DFT code first relaxed each cell's atoms and volume again, in r²SCAN+rVV10. ε∞, the other values and any relaxed structure shown are of the cells as VASP had relaxed them. The spectrum is VASP's, of independent electrons on a 2×2×2 mesh, with the empty bands raised by HSE06's shift. Tauc's line is fitted where α is 30,000 to 200,000 per cm, and no gap is given where it ends well below the cells' lowest transitions. The index is at 633 nm, from our DFT code's ε∞, with that spectrum's dispersion.", "check_against_measurements": {"summary": "Against measurements on dense films and bulk glasses of oxides and oxynitrides, this method's mean error, and its root-mean-square error in a change, were: density 1% low and 5% (45 cases); Young's modulus 18% low and 21% (29 cases); index 1% high and 3% (34 cases); dielectric constant κ 3% low and 37% (76 cases); Tauc gap 13% low and 23% (31 cases, and 1 with no value). Over amorphous materials of all sorts, they were 1% high and 2% for 50 bond lengths, and 1% high and 13% for 53 coordination numbers. No formation energy or thermal conductivity was compared. Those cases had ε∞, the Born charges and the forces from VASP, so the index and κ with our DFT code's haven't been compared with measurements.", "properties": {"density": {"bar": "met", "least_change_taken_as_resolved": "12%"}, "Young's modulus": {"bar": "missed, with an error in a change of 21% (23% among films), against a bar of 11% and 64% for predicting no change", "least_change_taken_as_resolved": "26%"}, "refractive index": {"bar": "missed, with an error in a change of 4.1% among films, against a bar of 3.5% and 19% for predicting no change", "least_change_taken_as_resolved": "7%"}, "dielectric constant κ": {"bar": "missed, with an error in a change of 37% (45% among films), against a bar of 15% and 90% for predicting no change", "least_change_taken_as_resolved": "57%"}, "Tauc gap": {"bar": "missed, with an error in a change of 23%, against a bar of 9% and 39% for predicting no change", "least_change_taken_as_resolved": "26%"}, "mean bond length": {"bar": "missed, with an error in a change of 2.7% among films, against a bar of 2% and 22% for predicting no change", "least_change_taken_as_resolved": "4%"}, "mean coordination number": {"bar": "missed, with an error in a change of 13% (15% among films), against a bar of 10% and 69% for predicting no change", "least_change_taken_as_resolved": "17%"}}}, "atoms_in_the_cell": {"Bi": 22, "O": 61, "Pb": 13, "Ta": 6}, "density_g_per_cm3": 7.878, "youngs_modulus_gpa": null, "mean_coordination": 4.829, "mean_bond_length_angstrom": 2.255, "formation_energy_ev_per_atom": -1.633, "static_dielectric_constant": 19.806, "refractive_index": 2.246, "tauc_gap_ev": 3.168, "bulk_modulus_gpa": null, "shear_modulus_gpa": null, "electronic_dielectric_constant": 4.683, "hse06_gap_between_levels_at_gamma_ev": 3.397, "failures": [], "structure_from_the_learned_potential": {"cubic_cell_side_angstrom": 12.772, "positions_angstrom": {"Bi": [[3.483, 0.717, 9.65], [2.911, 4.712, 9.907], [9.755, 10.725, 3.561], [4.349, 2.37, 12.674], [1.276, 12.571, 6.396], [9.679, 9.554, 8.703], [11.583, 5.388, 9.52], [12.519, 1.888, 8.687], [0.576, 11.848, 11.408], [8.933, 0.867, 7.722], [6.405, 2.681, 9.496], [0.018, 11.346, 2.183], [0.519, 8.644, 8.861], [11.309, 9.075, 11.933], [7.042, 4.233, 6.077], [7.199, 0.575, 2.68], [1.899, 4.703, 2.74], [9.995, 2.306, 11.372], [3.541, 8.287, 10.574], [3.736, 2.847, 6.382], [4.026, 6.666, 6.692], [7.526, 4.11, 0.774]], "O": [[3.141, 6.13, 11.503], [3.518, 11.587, 6.174], [3.985, 8.864, 6.444], [2.247, 10.199, 8.376], [5.487, 7.601, 10.997], [2.326, 10.662, 11.508], [11.734, 3.408, 10.954], [4.928, 9.278, 9.079], [7.515, 2.728, 7.407], [9.482, 9.75, 11.293], [8.534, 1.608, 1.385], [9.42, 12.771, 3.151], [3.575, 3.967, 4.345], [7.639, 8.735, 9.117], [7.196, 5.945, 9.613], [4.5, 2.236, 8.562], [10.32, 2.888, 3.425], [3.911, 10.905, 1.753], [8.894, 11.478, 8.376], [11.952, 6.343, 7.496], [11.981, 9.386, 7.454], [1.064, 2.81, 2.748], [7.423, 6.139, 0.137], [6.09, 2.951, 4.675], [6.144, 10.662, 7.115], [9.649, 10.166, 1.583], [1.288, 9.427, 1.578], [1.729, 6.858, 6.923], [1.434, 12.049, 0.747], [2.783, 3.127, 11.332], [1.888, 1.424, 5.179], [10.996, 2.305, 0.579], [5.316, 1.423, 10.983], [0.854, 5.49, 10.148], [5.702, 3.983, 12.411], [6.196, 7.174, 7.215], [12.496, 10.082, 10.363], [2.012, 1.0, 8.001], [11.995, 0.637, 2.609], [12.51, 3.886, 7.945], [3.601, 8.654, 0.012], [2.343, 4.227, 7.188], [8.742, 3.985, 11.63], [4.573, 12.013, 8.668], [12.194, 0.998, 6.842], [10.31, 1.821, 9.013], [7.793, 10.563, 4.024], [0.858, 4.81, 0.731], [1.534, 11.825, 3.682], [5.169, 4.445, 6.93], [7.47, 0.847, 9.244], [3.649, 3.97, 1.75], [9.286, 8.789, 6.677], [5.195, 11.173, 4.036], [4.186, 6.713, 8.825], [0.398, 4.896, 5.065], [11.759, 11.205, 12.66], [11.666, 7.543, 10.187], [5.728, 2.229, 2.012], [6.136, 5.082, 2.691], [6.969, 11.844, 1.269]], "Pb": [[6.723, 11.244, 9.437], [1.051, 6.573, 12.267], [6.161, 10.068, 2.32], [5.649, 12.388, 5.794], [2.548, 0.967, 3.08], [7.113, 8.989, 5.863], [8.699, 6.295, 11.178], [11.229, 7.979, 5.961], [3.187, 10.193, 4.167], [0.513, 2.768, 12.757], [5.107, 6.449, 0.267], [12.438, 2.546, 4.671], [9.08, 11.522, 12.734]], "Ta": [[10.356, 1.55, 2.228], [5.094, 3.663, 3.127], [2.669, 10.186, 0.612], [0.746, 5.262, 6.815], [6.246, 7.466, 9.101], [3.959, 10.307, 7.679]]}}, "structure_relaxed_by_dft": {"cubic_cell_side_angstrom": 12.539, "positions_angstrom": {"Bi": [[3.438, 0.571, 9.619], [2.946, 4.566, 9.712], [9.544, 10.262, 3.217], [4.198, 2.273, 0.012], [1.141, 12.188, 6.35], [9.59, 9.206, 8.551], [11.377, 5.23, 9.643], [12.347, 1.928, 8.543], [0.346, 11.636, 10.96], [8.896, 0.775, 7.642], [6.354, 2.607, 9.453], [12.478, 11.394, 2.047], [0.69, 8.352, 8.358], [10.988, 8.992, 12.053], [7.053, 4.135, 6.013], [7.114, 0.464, 2.6], [1.919, 4.822, 2.969], [9.89, 2.236, 11.315], [3.429, 8.126, 10.346], [3.743, 2.753, 6.386], [3.946, 6.437, 6.438], [7.429, 3.98, 0.777]], "O": [[2.805, 6.106, 11.224], [3.469, 11.407, 5.995], [4.059, 8.681, 6.111], [2.264, 9.852, 8.062], [5.359, 7.313, 10.759], [2.355, 10.742, 11.064], [11.622, 3.399, 10.837], [4.918, 9.036, 8.831], [7.518, 2.64, 7.367], [9.284, 9.406, 10.95], [8.404, 1.502, 1.157], [9.441, 12.308, 2.682], [3.597, 3.946, 4.415], [7.578, 8.401, 8.934], [7.016, 5.641, 9.362], [4.387, 2.19, 8.533], [9.704, 2.615, 3.658], [3.777, 11.01, 1.558], [8.84, 11.142, 8.38], [11.722, 6.398, 7.415], [11.979, 9.301, 6.997], [1.069, 2.932, 2.94], [7.272, 6.047, 0.172], [6.03, 2.802, 4.677], [6.112, 10.424, 6.876], [9.281, 9.74, 1.216], [1.15, 9.483, 1.342], [1.715, 6.914, 6.886], [1.271, 12.021, 0.491], [2.63, 2.983, 11.182], [1.666, 1.467, 5.324], [10.666, 2.833, 0.815], [5.271, 1.296, 10.92], [0.903, 5.1, 9.097], [5.558, 3.906, 12.187], [6.137, 6.936, 6.942], [12.277, 9.686, 10.353], [1.861, 0.745, 8.032], [11.889, 0.941, 2.431], [12.102, 3.612, 7.258], [3.546, 8.69, 12.483], [2.422, 4.26, 7.123], [8.519, 3.828, 11.327], [4.568, 11.748, 8.475], [11.806, 0.726, 6.889], [10.164, 1.759, 9.02], [7.587, 10.468, 3.738], [0.765, 4.903, 1.045], [1.456, 11.764, 3.575], [5.169, 4.335, 6.898], [7.396, 0.734, 9.164], [3.618, 3.93, 1.821], [9.124, 8.639, 6.432], [5.082, 11.251, 3.793], [4.095, 6.548, 8.565], [0.492, 4.931, 5.05], [11.291, 11.211, 12.386], [11.817, 6.724, 11.037], [5.73, 2.194, 1.984], [6.137, 5.017, 2.757], [6.727, 11.631, 1.079]], "Pb": [[6.654, 10.974, 9.362], [1.015, 6.792, 12.534], [5.879, 9.903, 2.121], [5.627, 12.261, 5.67], [2.528, 1.178, 3.282], [6.995, 8.747, 5.586], [8.478, 6.256, 10.936], [11.046, 7.798, 5.675], [3.113, 10.154, 3.964], [0.498, 2.822, 0.381], [4.971, 6.257, 0.286], [12.099, 2.617, 4.88], [8.701, 11.358, 12.261]], "Ta": [[10.115, 1.626, 2.216], [5.072, 3.599, 3.142], [2.57, 10.26, 0.403], [0.697, 5.203, 6.88], [6.117, 7.19, 8.846], [4.027, 10.064, 7.402]]}}, "notes_on_the_results": {"why_null": "Values of youngs_modulus_gpa, bulk_modulus_gpa and shear_modulus_gpa that aren't known to be sound are left out."}, "run_times": ["r²SCAN response to a field in our DFT code, 8 runs (98 to 104 atoms): 49 to 70 s each on one H100.", "r²SCAN+rVV10 relaxation in our DFT code, 4 runs (98 to 104 atoms): 122 to 326 s each on 8 vCPUs (AMD EPYC).", "r²SCAN+rVV10 force constants in our DFT code, along moves proposed by the learned potential PET-MAD-S 1.6, 4 runs (98 to 104 atoms): 217 to 427 s each on 8 vCPUs (AMD EPYC, Intel Xeon)."]}